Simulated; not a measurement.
{"formula": "CaMnRh", "space_group": "P4/nmm", "property": "electric field gradients and quadrupole couplings", "method": {"name": "r²SCAN", "program": "dft", "known_error": "In our tests on 74 crystals, none a known magnet or with a U, 83 quadrupole couplings lay typically 10% from the measured ones, but small ones can be far off, and in four salts with nearly degenerate d orbitals Fe's Mössbauer splittings were mostly 1.6 to 3 times too large."}, "notes": ["The gradients are for atoms at rest. Vzz is the tensor's principal value of largest size. A coupling is the size of eQVzz/h, for the isotope's tabulated quadrupole moment Q (Stone, IAEA, INDC(NDS)-0833, 2021).", "The remaining notes are on the crystal's structure and ground state.", "r²SCAN can give a metal moments that are too large, or that the real one lacks, and can choose the wrong order.", "r²SCAN's large moments on Mn made several metals' volumes over 5% too large in our tests."], "caution": "Some of these results are doubtful; see the notes after them.", "values": {"sites": {"Ca": {"Vzz_1e21_V_per_m2": -0.83, "asymmetry": 0.93, "isotope": "43Ca", "quadrupole_coupling_size_MHz": 0.816, "highest_NQR_line_MHz": 0.159}, "Mn": {"Vzz_1e21_V_per_m2": -0.49, "asymmetry": 0.66, "Vzz_axis": "at right angles to c", "isotope": "55Mn", "quadrupole_coupling_size_MHz": 3.94, "highest_NQR_line_MHz": 1.1}, "Rh": {"Vzz_1e21_V_per_m2": 0.51, "asymmetry": 0.69}}}, "structure": {"origin_choice": 2, "cell": {"a": 4.119, "c": 7.255}, "sites": [["Ca", "2c", 0.25, 0.25, 0.3436], ["Mn", "2a", 0.75, 0.25, 0], ["Rh", "2c", 0.25, 0.25, 0.7878]], "relaxed_in": "r²SCAN", "starting_structure": "a calculated one from the Alexandria database"}, "ground_state": {"method": "r²SCAN", "program": "dft", "energy_above_hull_meV_per_atom": 19, "magnetic_order": "antiferromagnetic"}, "notes_on_the_results": {"notes": ["By Löwdin's projections, Mn's d orbitals hold 5.50 electrons, and dxy + dx²−y² − (dxz + dyz)/2 − dz² is −0.01, with z along the axis of Vzz. These counts move charge from anions to cations, so they compare only between sites with like neighbours, and to about 0.03 electron. A positive imbalance makes Vzz more positive, but uneven p orbitals, which aren't counted, often outweigh it.", "At Ca and Rh, a coarser mesh of k-points may change the gradient by up to a quarter, or by 0.04 × 10²¹ V/m² where it is small.", "The gradients are those of the magnetic state, whose order, uneven filling of the orbitals or slight distortion can give a site a gradient or an asymmetry that the structure's symmetry forbids. Where it makes a site's atoms differ, the largest is given. Vzz runs from −0.83 to +0.38 at Ca and from +0.37 to +0.51 at Rh. An NQR line leaves out the hyperfine field of that order, which would split it.", "Where the asymmetry is near 1, Vzz's sign and axis say little.", "The remaining notes are on the crystal's structure and ground state.", "In its magnetic order, a distortion shifts atoms by up to 0.01 Å, which is averaged out in the structure that is given."]}, "run_times": {"this_property": ["r²SCAN single point with electric field gradients, 2 runs (24 atoms, spin-polarised): 51 s (180 k-points) and 2.2 min (384 k-points) on 16 vCPUs (Intel Xeon).", "r²SCAN single point (24 atoms, 180 k-points, spin-polarised): 2.1 min on 16 vCPUs (Intel Xeon).", "Together these used 84 vCPU-minutes."]}}